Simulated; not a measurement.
{"formula": "Ge4TeSe3", "space_group": "R3m", "property": "point defect", "of": {"defect": "interstitial Se"}, "method": {"name": "r²SCAN+rVV10 supercell at one k-point, searched from several starting structures in PBEsol, corrected for its size, and set against HSE06's band edges", "program": "VASP 6.6.1, with our DFT code for the band edges and the permittivity, and pydefect 0.10.1 for the correction", "known_error": "This sort of defect wasn't checked systematically, but donors' levels deeper than 0.1 eV were 0.4 eV from measured ones on average, and anion vacancies' 0.6 eV; formation energies were 0.5 eV off for Schottky and Frenkel pairs, nearly all in halides, and a like calculation of neutral oxygen vacancies was 0.8 eV off."}, "notes": ["Charges from 0 to −2 were calculated, in a supercell of 48 atoms whose images lie 9.9 Å apart. There, at one mean-value k-point, away from Γ, VASP relaxed twelve defect structures with PBEsol, and then, with r²SCAN+rVV10, the best at each charge that the defect held. A relaxation stops, often at its first step in the second functional, once it is predicted to gain under 4 meV more in the first or 8 meV in the second, and that gain is counted. One that runs out of steps may have up to 50 meV left. The size correction (after Kumagai and Oba) uses a static permittivity of 30 to 68 by axis, from our DFT code's perturbation theory with r²SCAN. That functional gives this crystal a direct gap of only 0.25 eV, so the permittivity is a rough one, from a coarse k-mesh that avoids the points of high symmetry.", "Only its likeliest places were calculated, so a lower one may have been missed. Only the nearest neighbours are listed, so longer bonds may be left out.", "The remaining notes are on the crystal's structure and ground state.", "The ground state's two gaps alone don't show whether spin–orbit coupling has inverted the bands.", "With spin–orbit coupling a gap in r²SCAN+rVV10 is usually too narrow, unless the bands are inverted, so it needn't be nearer the real one than the gap without."], "caution": "Some of these results are doubtful; see the notes after them.", "structure": {"cell": {"a": 7.955, "c": 10.702}, "sites": [["Ge", "3a", 0, 0, 0], ["Ge", "9b", 0.1599, 0.8401, 0.3338], ["Te", "3a", 0, 0, 0.5296], ["Se", "9b", 0.1672, 0.8328, 0.8763]], "relaxed_in": "r²SCAN+rVV10", "starting_structure": "an ordered model of a disordered alloy, made by putting other elements into a structure from the Materials Project or the Crystallography Open Database and relaxing it with the learned potential PET-OMat"}, "values": {"stable_charges": null, "transition_levels": null, "formation_energy_with_fermi_level_at_valence_band_top_eV": null, "formation_energy_with_fermi_level_in_mid_gap_eV": null}, "ground_state": {"method": "r²SCAN+rVV10", "program": "our DFT code", "energy_above_hull_meV_per_atom": 65, "magnetic_order": "none"}, "notes_on_the_results": {"notes": ["The band edges are HSE06's, by our DFT code, 0.4 eV apart. Aligned by the mean electrostatic potential, HSE06's valence-band top lies 0.03 eV below r²SCAN+rVV10's, and its conduction-band bottom 0.11 eV above r²SCAN+rVV10's, whose gap is 0.22 eV with the supercell's settings. These values leave out spin–orbit coupling, which narrows the ground state's gap by 0.11 eV. Unless it is said below, a deep level stays put while those edges move, so its depth changes by that edge's shift.", "The defect's levels aren't settled, since at a charge of 0, −1 and −2 the whole cell rearranged. Started from the same rearrangement, the perfect supercell gains nothing that matters in PBEsol, so the rearrangement is the defect's own, and reaches too far for this cell.", "The study goes on without counting those runs of the defect, so none of the numbers below is settled. That leaves no calculated state at a charge of −1 and −2, though one there may be stable. It may lie far lower, so any formation energy below may be far too high, and any charge beyond those that were calculated is a guess. The states that are counted give no level in the gap.", "At a charge of 0, it has 2 Ge at 2.44 to 2.82 Å and 2 Se at 2.45 to 2.77 Å, and one Ge atom has moved 1.3 Å off its site.", "Formation energy, not settled: 1.40 eV with the Fermi level in mid-gap (1.40 eV at the valence-band top and 1.40 eV at the conduction-band bottom), under the conditions of growth that favour the defect most, with a chemical potential, counted from the element at 0 K, of −0.42 eV for Se, in equilibrium with solid GeTe from Alexandria and solid GeSe₂ from the Materials Project. Under the conditions that favour it least, it costs 0.07 eV more. These energies put the crystal 65 meV per atom above its competing phases of other formulas, so it is taken as level with them, which narrows the chemical potentials' range or fixes them.", "At a charge of 0, −1 and −2 at least one starting structure didn't settle, or rearranged the whole cell, and is left out. No run was made at a positive charge, since the search stops where PBEsol shows no level of the defect's own for more holes, so such a state isn't ruled out.", "These further numbers aren't settled. States at a charge of 0 and −2 aren't counted, since the whole cell rearranged. If they are counted, then by r²SCAN+rVV10's own states, at 0 and −2, the charge is −2 throughout the gap, and the uncounted state at a charge of 0 misses being stable by 0.00 eV. The formation energy in mid-gap is then 0.39 eV, under the conditions of growth that favour the defect most.", "The remaining notes are on the crystal's structure and ground state.", "In r²SCAN+rVV10, a gap as narrow as this crystal's is often half the real one, or less."]}, "run_times": {"this_property": ["Our DFT code, r²SCAN single point, 2 runs (8 atoms): 5 s (54 k-points) and 8 s (200 k-points) on 4 vCPUs (AMD EPYC).", "Our DFT code, r²SCAN single point with band energies, 5 runs (8 atoms): from 7 s (112 k-points, bands at 27 k-points) to 14 s (112 k-points, bands at 101 k-points) on 4 vCPUs (AMD EPYC), summing to 44 s.", "Our DFT code, HSE06 single point with band energies, 3 runs (8 atoms, 108 k-points, bands at 3 k-points): 64 to 75 s each on 16 vCPUs (AMD EPYC), summing to 3.5 min.", "Our DFT code, r²SCAN DFPT permittivity and Born charges with their ground state (8 atoms, 50 k-points): 2.8 min on 4 vCPUs (AMD EPYC).", "Our DFT code, r²SCAN DFPT Γ-point phonons with their ground state (8 atoms, 50 k-points): 23 s on 16 vCPUs (AMD EPYC).", "pydefect, finite-size charge corrections, 6 runs: 2 s each on 4 vCPUs, summing to 12 s.", "Its runs, timed or not, include those on the perfect crystal, and any on an element, but not those behind its hull of competing phases."]}}